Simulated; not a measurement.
{"formula": "Hf2RuPdBi2", "space_group": "I-42d", "property": "point defect", "of": {"defect": "O on Bi's site"}, "method": {"name": "HSE06 supercell at one k-point, with the atoms held where r²SCAN left them after a search in PBEsol, and corrected for its size", "program": "VASP 6.6.1, with our DFT code for the band gap and the permittivities, our DFT code for the step to the valence-band top, and pydefect 0.10.1 for the correction", "known_error": "Twenty donors' levels were 0.13 eV from measured ones on average, but the eight deeper than 0.1 eV were 0.3 off and the worst 1.2. Any check of this hybrid's levels against measurement, here or in the notes, used r²SCAN's step from the supercell's highest filled level to the valence-band top. None was repeated with the hybrid's own step, which is used here. That step is calculated in our DFT code, and is taken to be the same in VASP."}, "notes": ["Charges from +1 to −3 were calculated, in a supercell of 60 atoms whose images lie 12.0 Å apart. There, at one mean-value k-point, away from Γ, VASP relaxed 24 defect structures with PBEsol, and then, with r²SCAN, the best at each charge that the defect held. A relaxation stops, often at its first step in the second functional, once it is predicted to gain under 4 meV more in the first or 8 meV in the second, and that gain is counted. One that runs out of steps may have up to 50 meV left. The size correction (after Kumagai and Oba) uses a static permittivity of 25 to 26 by axis, from our DFT code's perturbation theory with r²SCAN. That functional gives this crystal a direct gap of only 0.34 eV, so the permittivity is a rough one, from a coarse k-mesh that avoids the points of high symmetry.", "Only the nearest neighbours are listed, so longer bonds may be left out.", "A shallow level's depth isn't the hybrid's own, since the model takes its mass and permittivity from the study in r²SCAN.", "The remaining notes are on the crystal's structure and ground state.", "Without spin–orbit coupling, the gap in r²SCAN of a compound of Pb, Bi or Po can be far wider than the real one, as it is in PbTe and Bi₂Te₃."], "caution": "Some of these results are doubtful; see the notes after them.", "structure": {"cell": {"a": 6.424, "c": 12.797}, "sites": [["Hf", "8d", 0.2403, 0.25, 0.125], ["Ru", "4a", 0, 0, 0], ["Pd", "4b", 0, 0, 0.5], ["Bi", "8d", 0.7517, 0.25, 0.125]], "relaxed_in": "r²SCAN", "starting_structure": "a calculated one from the Open Quantum Materials Database"}, "values": {"host_band_gap_eV": 0.55, "stable_charges": [0, -1, -2], "transition_levels": [{"charges": "0/-1", "above_valence_band_eV": 0.0, "below_conduction_band_eV": 0.55, "kind": "shallow acceptor"}, {"charges": "-1/-2", "above_valence_band_eV": 0.41, "below_conduction_band_eV": 0.14}]}, "ground_state": {"method": "r²SCAN", "program": "our DFT code", "energy_above_hull_meV_per_atom": 31, "magnetic_order": "none"}, "notes_on_the_results": {"notes": ["VASP then ran HSE06 on three of the defect's structures and on the perfect cell, with the atoms held. Those are the states that were stable in r²SCAN or might become so, and the hybrid hasn't tested any other charge. The valence-band top is the perfect cell's highest level, moved by HSE06's own step from its k-point to the true top, and the gap of 0.6 eV is HSE06's by our DFT code. These values leave out spin–orbit coupling, which widens the ground state's gap by 0.03 eV. The step from the perfect cell's highest filled level to the valence-band top is 0.50 eV, by two HSE06 runs in our DFT code on r²SCAN's structures: the perfect supercell at its one k-point, and the crystal's own cell on a k-mesh. Having only one k-point shifts that level, usually downwards through the exact exchange, and counting the step from it cancels that error.", "As the Fermi level rises through the gap, the defect's charge goes from 0 to −1, then −2. (0/−1) is shallow: no deeper state of its hole was found, and a hydrogen-like model with a calculated band mass of 0.46 free-electron masses binds it by under 0.01 eV. (−1/−2) lies 0.41 eV above the valence-band top and 0.14 eV below the conduction-band bottom. No positive state was found to be stable in the gap.", "Counting from the valence-band top, the study from r²SCAN's energies, in the same gap, has (0/−1) shallow, under 0.01 eV from the valence-band top by a hydrogen-like model; (−1/−2) at 0.43 eV.", "At a charge of −1, it has 3 Hf at 1.96 to 2.22 Å and 1 Pd at 2.22 Å, where Bi had 2 Ru at 2.77 Å, 2 Pd at 2.78 Å and 6 Hf at 3.14 to 3.29 Å (of which 3 Hf are now 3.90 to 4.62 Å away, 2 Ru are now 3.21 Å away and 1 Pd is now 4.04 Å away), and lies 1.7 Å off the site, and one Hf atom has moved 2.4 Å towards the defect's site. At a charge of −2, with one unpaired electron and 50% of the atoms' spin on three Hf and one Ru, it has 3 Hf at 1.95 to 2.22 Å and 1 Pd at 2.22 Å, where Bi had 2 Ru at 2.77 Å, 2 Pd at 2.78 Å and 6 Hf at 3.14 to 3.29 Å (of which 3 Hf are now 3.93 to 4.63 Å away, 2 Ru are now 3.24 Å away and 1 Pd is now 4.09 Å away), and lies 1.7 Å off the site, and one Hf atom has moved 2.4 Å towards the defect's site.", "In HSE06 some of the charge is in a band at a charge of 0, so that state is left out.", "This method can miss carriers that trap themselves on low-spin Co in its oxides, so it may miss one on Pd and Ru here, and a shallow level may in truth be deep. That near the conduction-band bottom, and at so high a charge, (−1/−2) may not lie in the gap at all, given the error of the correction for the cell's size.", "These further numbers aren't settled. A state at a charge of 0 isn't counted, since some of the charge is in a band. If it is counted, then by HSE06's own states, at 0, −1 and −2, (0/−1) lies 0.14 eV inside the valence band. The energy of so spread a hole depends on the cell. At its one k-point, the perfect crystal's highest filled level lies 0.50 eV below the valence-band top, and the hole gains up to 0.10 eV by exchange with itself."]}, "run_times": {"this_property": ["Our DFT code, r²SCAN single point (12 atoms, 32 k-points): 10 s on 4 vCPUs (AMD EPYC).", "Our DFT code, HSE06 single point with band energies (12 atoms, 75 k-points, bands at 2 k-points): 2.3 min on 16 vCPUs (AMD EPYC).", "Our DFT code, r²SCAN single point with band energies (12 atoms, 75 k-points, bands at 4 k-points): 17 s on 4 vCPUs (AMD EPYC).", "Our DFT code, r²SCAN DFPT permittivity and Born charges with their ground state (12 atoms, 32 k-points): 19 min on 4 vCPUs (AMD EPYC).", "Our DFT code, r²SCAN DFPT Γ-point phonons with their ground state (12 atoms, 32 k-points): 15 min on 16 vCPUs (AMD EPYC).", "pydefect, finite-size charge corrections, 28 runs: 2 to 3 s each on 4 vCPUs, summing to 64 s.", "Our DFT code, HSE06 single point of the perfect supercell for the step to the valence-band top (60 atoms, 1 k-point): 92 s on 16 vCPUs (Intel Xeon).", "Our DFT code, HSE06 single point with band edges for the step to the valence-band top (12 atoms, 100 k-points): 36 s on 16 vCPUs (Intel Xeon).", "Its runs, timed or not, include those on the perfect crystal, and the semilocal search for the defect's structures."]}}